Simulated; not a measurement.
{"formula": "MgRuAl", "space_group": "I4mm", "property": "Mössbauer parameters", "of": {"nucleus": "99Ru"}, "method": {"name": "r²SCAN", "program": "dft", "known_error": "In our tests its isomer shifts missed 11 measured ones by 0.06 mm/s on average, of a range of 1.9."}, "notes": ["The parameters are for atoms at rest. Velocities are for the γ ray of 89.4 keV. The coupling is eQVzz, for the excited level's tabulated quadrupole moment Q of +231 mb (Stone, IAEA, INDC(NDS)-0833, 2021).", "The isomer shift is against Ru metal, from the density at the nucleus by a straight line that is fitted to the measured shifts of 11 sites. Four of those are complex ions, which we calculated in salts of our own choice. We haven't compared this nucleus's calculated couplings with measured ones."], "structure": {"cell": {"a": 3.167, "c": 9.21}, "sites": [["Mg", "2a", 0, 0, 0], ["Ru", "2a", 0, 0, 0.3253], ["Al", "2a", 0, 0, 0.7044]], "relaxed_in": "r²SCAN", "starting_structure": "a calculated one from the Alexandria database"}, "values": {"sites": {"Ru": {"isomer_shift_mm_per_s": -0.43, "quadrupole_coupling_mm_per_s": 0.43, "Vzz_1e21_V_per_m2": 5.54, "asymmetry": 0, "Vzz_axis": "along c"}}}, "ground_state": {"method": "r²SCAN", "program": "dft", "energy_above_hull_meV_per_atom": 106, "magnetic_order": "none"}, "notes_on_the_results": {"notes": ["By Löwdin's projections, Ru's d orbitals hold 7.90 electrons, and dxy + dx²−y² − (dxz + dyz)/2 − dz² is −0.17, with z along the axis of Vzz. These counts move charge from anions to cations, so they compare only between sites with like neighbours, and to about 0.03 electron. A positive imbalance makes Vzz more positive, but uneven p orbitals, which aren't counted, often outweigh it."]}, "run_times": {"this_property": ["r²SCAN single point with electric field gradients (3 atoms, 23,328 k-points): 20 s on 16 vCPUs (Intel Xeon).", "r²SCAN single point with electric field gradients (3 atoms, 9,000 k-points): 23 s on 4 vCPUs (Intel Xeon).", "r²SCAN single point (3 atoms, 4,608 k-points): 13 s on 4 vCPUs (Intel Xeon).", "Together these used 7.7 vCPU-minutes."]}}